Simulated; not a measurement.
{"formula": "YTiGe", "space_group": "P4/nmm", "property": "surface energy and work function", "of": {"face": "(0 0 1)", "termination": "Y, with Ge at 0.83 Å beneath it as cut"}, "method": {"name": "r²SCAN on a slab", "program": "dft", "known_error": "In our r²SCAN tests on four faces of Fe and Ni, work functions were 0.25 to 1.0 eV too low, and Fe's mean surface energy matched measurement; other magnets' are untested."}, "notes": ["The slab was started in the crystal's magnetic order, and no other was tried at the face.", "The surface stress is rough: in our test on one face of a metal, it went from 0.8 to 1.9 N/m with the mesh and the thickness.", "The moments are sizes, for each element's outermost atoms, however deep those lie. Each is within a sphere whose radius is about 0.4 of its atom's shortest bond, so a change in that bond at the face changes the value by that alone.", "The cut breaks 24.5 Y–Y (3.70 Å) and 12.2 Y–Ge (3.18 Å) bonds per nm², for the two new faces together.", "The slab is bare and stoichiometric. A learned potential (PET-OMat) chose its cut and starting positions, from which r²SCAN relaxed it. A reconstruction may have been missed, and no other thickness was tried.", "The remaining notes are on the crystal's structure and ground state.", "r²SCAN can give a metal moments that are too large, or that the real one lacks, and can choose the wrong order."], "caution": "The crystal's structure or ground state is in some doubt; see the notes after the results.", "values": {"surface_energy_J_per_m2": 0.81, "work_function_eV": 2.78, "tensile_surface_stress_averaged_over_directions_N_per_m": 1.4, "outer_atoms_move_out_from_slab_middle_A": {"Y": -0.09}, "moment_within_spheres_of_topmost_atoms_μB": {"Ti": 0.71}, "their_moment_within_spheres_in_the_crystal_μB": {"Ti": 0.74}}, "structure": {"origin_choice": 2, "cell": {"a": 4.044, "c": 7.738}, "sites": [["Y", "2c", 0.25, 0.25, 0.3481], ["Ti", "2a", 0.75, 0.25, 0], ["Ge", "2c", 0.25, 0.25, 0.7594]], "relaxed_in": "r²SCAN", "starting_structure": "a measured one from the Crystallography Open Database", "slab": {"atoms": 12, "thickness_A": 15.5, "surface_cell": {"a": 4.04, "b": 4.04, "gamma": 90.0}}}, "ground_state": {"method": "r²SCAN", "program": "dft", "energy_above_hull_meV_per_atom": 0, "magnetic_order": "ferromagnetic", "kind_of_order_is_decided_in_this_method": false}, "notes_on_the_results": {"notes": ["The remaining notes are on the crystal's structure and ground state.", "The magnetic order is undecided, since the lowest states are too close to rank with confidence."]}, "run_times": {"this_property": ["The learned potential PET-OMat, first guess at the structure, which DFT may not use (6 atoms): 12 s on 4 vCPUs (AMD EPYC).", "The learned potential PET-OMat, screening and relaxations of candidate slabs, 3 runs (at most 96 atoms): from 24 s (1 face) to 51 s (12 faces) on 16 vCPUs, summing to 1.8 min.", "r²SCAN relaxation in a fixed cell, 4 runs (spin-polarised, cell with vacuum): from 15 s (12 atoms, 81 k-points, 4 steps) to 89 s (18 atoms, 45 k-points, 5 steps) on 16 vCPUs (AMD EPYC), summing to 3.3 min.", "r²SCAN single point, 7 runs (spin-polarised): from 14 s (6 atoms, 1,764 k-points) to 97 s (18 atoms, 98 k-points, cell with vacuum) on 16 vCPUs (AMD EPYC), summing to 5.1 min.", "Together these used 2.7 vCPU-hours.", "These runs were for 4 cuts of its faces together."]}}